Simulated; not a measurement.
{"formula": "Ba2Pt3ZnSi4", "space_group": "P-4m2", "property": "relaxed structure and formation energy", "method": {"name": "r²SCAN", "program": "our DFT code", "known_error": "On alloys and other crystals with few anions or none in our tests, it missed measured formation enthalpies by 0.05 eV per atom and volumes by 1.5% on average. Its competing phases and elements may have used any of our builds. Put on one zero, their energies agreed within 0.13 meV per atom in nine of ten, but about one magnetic run in fifty ended in another state."}, "notes": ["A learned potential took the relaxation's first steps, and DFT finished it. No distortion of lower symmetry was looked for, except any that an order of spins or orbitals brings, so the crystal may be unstable against one.", "The values with spin–orbit coupling rest on a further run, with no atom moved. All the others leave it out. In our tests on six compounds, our DFT code and VASP differed by 0.01 eV per atom on average in the coupling's effect on the formation energy.", "The hull is built from a list of measured and predicted phases of these elements, in the same method. Most of those were relaxed by a learned potential and then loosely by DFT, which in a few left the potential's cell as it was.", "In our tests the cohesive energies of 22 transition metals missed by 0.4 eV per atom on average, and a compound carries its elements' errors in proportion.", "The states at the Fermi level are averaged over about 0.1 eV.", "A label such as Pt1 counts that element's sites, in the structure's order.", "The formation energy is relative to bcc Ba, fcc Pt, hcp Zn and diamond Si.", "Our list of phases has no other structure of this formula, so none was compared."], "structure": {"cell": {"a": 4.405, "c": 10.174}, "sites": [["Ba", "2g", 0, 0.5, 0.2508], ["Pt", "1a", 0, 0, 0], ["Pt", "2g", 0, 0.5, 0.614], ["Zn", "1b", 0.5, 0.5, 0], ["Si", "1c", 0.5, 0.5, 0.5], ["Si", "1d", 0, 0, 0.5], ["Si", "2g", 0, 0.5, 0.8714]], "relaxed_in": "r²SCAN", "before_relaxation": {"source": "a guess, made by putting other elements into a known structure and scaling its cell", "space_group": "P-4m2", "cell": {"a": 4.368, "c": 10.32}, "sites": [["Ba", "2g", 0, 0.5, 0.2509], ["Pt", "1a", 0, 0, 0], ["Pt", "2g", 0, 0.5, 0.6194], ["Zn", "1b", 0.5, 0.5, 0], ["Si", "1c", 0.5, 0.5, 0.5], ["Si", "1d", 0, 0, 0.5], ["Si", "2g", 0, 0.5, 0.8644]]}}, "values": {"formation_energy_eV_per_atom": -0.744, "energy_above_hull_meV_per_atom": 121, "cohesive_energy_eV_per_atom": 4.87, "band_gap_eV": 0.0, "states_at_fermi_level_per_eV_per_atom": 0.44, "unenhanced_sommerfeld_coefficient_mJ_per_K2_per_mol_of_atoms": 1.03, "density_g_per_cm3": 8.73, "volume_Å3_per_atom": 19.74, "magnetic_order": "none", "formation_energy_with_spin_orbit_eV_per_atom": -0.733, "band_gap_with_spin_orbit_eV": 0.0, "states_at_fermi_level_with_spin_orbit_per_eV_per_atom": 0.44, "dimensions_of_bonding": 3, "is_polar": false, "nearest_neighbours_Å": {"Pt–Si": 2.49, "Zn–Si": 2.56, "Ba–Si": 3.35}, "neighbours": {"Ba": "8 Si (4 at 3.35 and 4 at 3.36 Å), 6 Pt (2 at 3.37 and 4 at 3.40 Å) and 2 Zn at 3.37 Å [1 more Si at 3.86 Å]", "Pt1": "4 Si at 2.56 Å, 4 Zn at 3.11 Å and 4 Ba at 3.37 Å", "Pt2": "5 Si (4 at 2.49 and 1 at 2.62 Å) and 4 Ba at 3.40 Å", "Zn": "4 Si at 2.56 Å, 4 Pt at 3.11 Å and 4 Ba at 3.37 Å", "Si1 and Si2": "4 Pt at 2.49 Å, 4 Si at 3.11 Å and 4 Ba at 3.36 Å", "Si3": "3 Pt (2 at 2.56 and 1 at 2.62 Å), 2 Zn at 2.56 Å and 4 Ba at 3.35 Å [1 more Ba at 3.86 Å]"}, "shortest_distances_of_other_pairs_Å": {"Pt–Pt": 3.88}, "lowest_mixture_of_other_formulas": [{"formula": "BaPt2Si2", "space_group": "C2/c", "share_of_atoms": 0.75, "formation_energy_eV_per_atom": -1.036, "structure_is_by_analogy": true}, {"formula": "BaZn2Si2", "space_group": "I4/mmm", "share_of_atoms": 0.25, "formation_energy_eV_per_atom": -0.352, "structure_is_from": "the Materials Project"}], "energy_above_that_mixture_meV_per_atom": 121}, "notes_on_the_results": {"notes": ["No lower state came from starting with parallel spins."]}, "run_times": {"relaxation_and_ground_state": ["The learned potential PET-MAD, first guess at the structure, which DFT may not use (10 atoms): 10 s on 4 vCPUs (AMD EPYC).", "Our DFT code, r²SCAN single point, 5 runs (10 atoms): from 10 s (192 k-points, light settings) to 28 s (432 k-points) on 4 vCPUs (AMD EPYC), summing to 91 s.", "Our DFT code, r²SCAN relaxation (10 atoms, 196 k-points, 6 steps): 9 s on 16 vCPUs (AMD EPYC).", "Our DFT code, r²SCAN single point with band energies (10 atoms, 256 k-points, bands at 115 k-points): 11 s on 16 vCPUs (AMD EPYC).", "Our DFT code, r²SCAN single point with density of states (10 atoms, 147 k-points, 1,176-point k-mesh for the density of states): 10 s on 16 vCPUs (AMD EPYC).", "Our DFT code, r²SCAN+SOC single point with density of states (10 atoms, 147 k-points, 1,176-point k-mesh for the density of states): 30 s on 16 vCPUs (AMD EPYC).", "Together these used 23 vCPU-minutes."]}}